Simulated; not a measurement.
{"formula": "MnAu5Al2", "space_group": "Pbam", "property": "Bader charges", "method": {"name": "r²SCAN, with Bader's analysis of the density", "program": "our DFT code", "known_error": "In our tests on over 100 crystals, our DFT code's and VASP's mean charges of an element differed by 0.01 e in the median, and by about 0.3 e at most, in perchlorates, where our DFT code's match a calculation with all the electrons."}, "notes": ["Sites are numbered by element in the order of the structure's list, and are given only where an element's atoms differ by 0.05 e or more.", "A Bader charge is not an oxidation state: in a salt it's usually smaller, and in an alloy it also counts how the atoms share the space.", "Our own script averages the atoms' charges, and gives any maximum of the density on a bond between two like atoms of a non-metal or metalloid to those atoms.", "Electrons between the atoms, as in an electride, count as an atom's unless the density has a maximum there.", "The values leave out spin–orbit coupling.", "The remaining notes are on the crystal's structure and ground state.", "r²SCAN can give a metal moments that are too large, or that the real one lacks, and can choose the wrong order."], "caution": "The crystal's structure or ground state is in some doubt; see the notes after the results.", "values": {"mean_charges_e": {"Mn": 1.02, "Au": -0.92, "Al": 1.8}, "charges_of_unlike_sites_e": {"Au1": -0.93, "Au2": -0.79, "Au3": -1.05}, "mean_basin_volumes_Å3": {"Mn": 10.5, "Au": 21.4, "Al": 7.5}}, "structure": {"cell": {"a": 5.561, "b": 10.958, "c": 4.349}, "sites": [["Mn", "2a", 0, 0, 0], ["Au", "2c", 0, 0.5, 0], ["Au", "4g", 0.1347, 0.2351, 0], ["Au", "4h", 0.1894, 0.8888, 0.5], ["Al", "4h", 0.1805, 0.6292, 0.5]], "relaxed_in": "r²SCAN", "starting_structure": "a calculated one from the Alexandria database"}, "ground_state": {"method": "r²SCAN", "program": "our DFT code", "energy_above_hull_meV_per_atom": 66, "magnetic_order": "antiferromagnetic"}, "notes_on_the_results": {"notes": ["The remaining notes are on the crystal's structure and ground state.", "In its magnetic order, a distortion shifts atoms by up to 0.02 Å, which is averaged out in the structure that is given."]}, "run_times": {"this_property": ["Our DFT code, r²SCAN single point with Bader charges (32 atoms, 192 k-points, spin-polarised): 4.7 min on 16 vCPUs (Intel Xeon)."]}}